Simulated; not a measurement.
{"formula": "Cs3K3PbI8", "space_group": "R-3m", "property": "relaxed structure and formation energy", "method": {"name": "r²SCAN+rVV10", "program": "dft"}, "notes": ["A learned potential took the relaxation's first steps, and DFT finished it. No distortion of lower symmetry was looked for, except any that an order of spins or orbitals brings, so the crystal may be unstable against one.", "The values with spin–orbit coupling rest on a further run, with no atom moved. All the others leave it out. In our tests on four compounds of Pb, formation energies lay 0.12 eV per atom below measured enthalpies on average without the coupling, and 0.03 below with it.", "The hull is built from a list of measured and predicted phases of these elements, in the same method. Most of those were relaxed by a learned potential and then loosely by DFT, which in a few left the potential's cell as it was.", "Without spin–orbit coupling, which lowers free atoms of Tl, Pb, Bi and Po, the cohesive energy is too high.", "A label such as I1 counts that element's sites, in the structure's order.", "The formation energy is relative to bcc Cs, bcc K, fcc Pb and solid I₂.", "Our list of phases has no other structure of this formula, so none was compared.", "Without spin–orbit coupling, the gap in r²SCAN+rVV10 of a halide of Tl or Pb is typically about 10% too narrow.", "With spin–orbit coupling a gap in r²SCAN+rVV10 is usually too narrow, so it needn't be nearer the real one than the gap without."], "structure": {"cell": {"a": 10.04, "c": 26.423}, "sites": [["Cs", "9d", 0.5, 0, 0.5], ["K", "9e", 0.5, 0, 0], ["Pb", "3a", 0, 0, 0], ["I", "6c", 0, 0, 0.2591], ["I", "18h", 0.1551, 0.8449, 0.0694]], "relaxed_in": "r²SCAN+rVV10", "before_relaxation": {"source": "a calculated one from the Alexandria database", "space_group": "R-3m", "cell": {"a": 10.346, "c": 26.664}, "sites": [["Cs", "9d", 0.5, 0, 0.5], ["K", "9e", 0.5, 0, 0], ["Pb", "3a", 0, 0, 0], ["I", "6c", 0, 0, 0.2584], ["I", "18h", 0.1526, 0.8474, 0.0691]]}}, "values": {"formation_energy_eV_per_atom": -1.519, "energy_above_hull_meV_per_atom": 38, "cohesive_energy_eV_per_atom": 2.84, "band_gap_eV": 3.79, "gap_is_direct": false, "least_direct_gap_eV": 3.94, "density_g_per_cm3": 3.75, "volume_Å3_per_atom": 51.26, "magnetic_order": "none", "formation_energy_with_spin_orbit_eV_per_atom": -1.49, "band_gap_with_spin_orbit_eV": 3.08, "least_direct_gap_with_spin_orbit_eV": 3.2, "dimensions_of_bonding": 3, "is_polar": false, "nearest_neighbours_Å": {"Pb–I": 3.26, "K–I": 3.5, "Cs–I": 3.79}, "neighbours": {"Cs": "6 I (2 at 3.79 and 4 at 3.80 Å) [CsI₆ octahedron, angles 76 to 104°]", "K": "6 I (2 at 3.50 and 4 at 3.52 Å) [KI₆ octahedron, angles 81 to 99°]", "Pb": "6 I at 3.26 Å [PbI₆ octahedron]", "I1": "3 K at 3.50 Å and 3 Cs at 3.79 Å", "I2": "1 Pb at 3.26 Å, 2 K at 3.52 Å and 2 Cs at 3.80 Å"}, "lowest_mixture_of_other_formulas": [{"formula": "KI", "space_group": "Fm-3m", "share_of_atoms": 0.4, "formation_energy_eV_per_atom": -1.693, "structure_is_from": "the Materials Project"}, {"formula": "CsPbI3", "space_group": "Pnma", "share_of_atoms": 0.333, "formation_energy_eV_per_atom": -1.196, "structure_is_from": "the Materials Project"}, {"formula": "CsI", "space_group": "Pm-3m", "share_of_atoms": 0.267, "formation_energy_eV_per_atom": -1.802, "structure_is_from": "the Materials Project"}], "energy_above_that_mixture_meV_per_atom": 38}, "notes_on_the_results": {"notes": ["No moments survive from a start with parallel spins.", "The band gap is indirect, from the zone-boundary point k = (0, 0.5, 1) to the zone-boundary point k = (0, 0, 1.5). The least direct gap lies at the zone-boundary point k = (0, 0, 1.5). Here k is in the reciprocal axes of the conventional cell."], "on_the_method": {"known_error": "On compounds with a large volume per atom in our tests, it missed measured formation enthalpies by 0.06 eV per atom and volumes by 1.7% on average. Its competing phases and elements may have used any of our builds. Put on one zero, their energies agreed within 0.13 meV per atom in nine of ten, but about one magnetic run in fifty ended in another state."}}, "run_times": {"relaxation_and_ground_state": ["The learned potential PET-MAD, first guess at the structure, which DFT may not use (15 atoms): 11 s on 4 vCPUs (Intel Xeon).", "r²SCAN+rVV10 single point, 2 runs (15 atoms): 18 s (2×2×2 k-mesh) and 34 s (16 k-points, spin-polarised) on 4 vCPUs (Intel Xeon).", "r²SCAN+rVV10 relaxation, 2 runs (15 atoms): 11 s (4×4×4 k-mesh, 2 steps) and 16 s (16 k-points, 5 steps) on 16 vCPUs (Intel Xeon).", "r²SCAN+rVV10 single point with band energies, 2 runs (15 atoms, 16 k-points): 8 s (bands at 14 k-points) and 14 s (bands at 13 k-points) on 16 vCPUs (Intel Xeon).", "r²SCAN+rVV10+SOC single point with band energies, 2 runs (15 atoms, 2×2×2 k-mesh): 25 s (with a search for the band edges over many further k-points) and 28 s (bands at 7 k-points) on 16 vCPUs (Intel Xeon).", "Together these used 31 vCPU-minutes."]}}